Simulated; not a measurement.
{"formula": "FeGaGe", "space_group": "Fddd", "property": "altermagnetism and spin splitting", "method": {"name": "r²SCAN", "program": "The DFT code and BoltzTraP2 26.3.1", "known_error": "Its classing of a given order agreed with a second analysis for all 137 antiferromagnets in our tests, and r²SCAN overstated the largest splitting by 40% in the one metal that we set against photoemission (Yang et al., arXiv:2405.12575)."}, "notes": ["A mean splitting is over a k-mesh with points where symmetry allows no splitting, which in our tests made it typically 5% too low, and can hide most of a small one.", "The remaining notes are on the crystal's structure and ground state.", "r²SCAN puts the magnetic metals Cr, Fe and Co too low in energy beside many of their compounds, so one that has been made can seem unstable, most of all where that element is among its competing phases.", "r²SCAN can give a metal moments that are too large, or that the real one lacks, and can choose the wrong order."], "structure": {"origin_choice": 2, "cell": {"a": 4.835, "b": 8.602, "c": 16.556}, "sites": [["Fe", "16g", 0.125, 0.125, 0.2522], ["Ga", "16f", 0.125, 0.287, 0.125], ["Ge", "16g", 0.125, 0.125, 0.5443]], "relaxed_in": "r²SCAN", "starting_structure": "a calculated one from the Alexandria database"}, "values": {"is_altermagnet": true, "largest_spin_moment_within_a_sphere_μB": 1.95, "wave_type": "d", "mean_splitting_in_the_top_1_eV_of_filled_states_eV": 0.137, "mean_splitting_in_the_bottom_1_eV_of_empty_states_eV": 0.19, "largest_splitting_in_those_filled_states_eV": 0.847, "largest_spin_polarisation_of_a_current_percent": 14, "is_clearly_below_other_sorts_of_order": null, "best_other_order_less_best_altermagnet_meV_per_magnetic_atom": 14}, "ground_state": {"method": "r²SCAN", "program": "dft", "energy_above_hull_meV_per_atom": 94, "magnetic_order": "antiferromagnetic"}, "notes_on_the_results": {"notes": ["In the calculated order, spins are parallel out to 2.47 Å, and opposed in 1/3 of the Fe–Fe pairs at 4.22 Å and in all at 4.73 Å. The real crystal's pattern can be another.", "It is an altermagnet, of d-wave type. No translation or inversion takes one spin's atoms to the other's, but a twofold rotation does. So the two spins' bands are split, with a sign that changes across two surfaces through Γ. Of the orders that were searched, the best that isn't an altermagnet lies 29 meV per Fe higher. An order that alternates from cell to cell is no altermagnet. For each of the 4 distinct ways to double the cell, the one that is most like this order was also run, with no atom moved from this order's own relaxed structure. The lowest of those, which alternates across the (001) planes, lies 14 meV per Fe higher. The energy that is given for the best other order counts the lowest of the doubled cells too.", "The splittings leave out spin–orbit coupling, and are between each band and the same band of the other spin at its k-point. The largest splitting found in the top 1 eV of the filled states is 0.85 eV, between −0.35 and +0.50 eV from the Fermi level, at a point near k = (0.11, 0.67, 0). Bands are paired in order of energy, which understates a splitting where they cross. By BoltzTraP2, at 300 K and with one relaxation time for both spins, a current is polarised by up to 14%, one way roughly along [3 1 0] and the other way roughly along [3 −1 0]. Here k is in the reciprocal axes of the conventional cell."]}, "run_times": {"this_property": ["BoltzTraP2, band interpolation and Boltzmann transport for one spin (12 atoms, 6 bands, 382 irreducible k-points): 3 s on 16 vCPUs (Intel Xeon).", "r²SCAN single point, 5 runs (spin-polarised): from 30 s (12 atoms, 384 k-points) to 50 s (24 atoms, 192 k-points) on 16 vCPUs (AMD EPYC), summing to 3.3 min.", "Together these used 54 vCPU-minutes."]}}